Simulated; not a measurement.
{"formula": "ScPtGaSi", "space_group": "Cmc2_1", "property": "plasma frequency and Fermi velocity", "method": {"name": "r²SCAN", "program": "The DFT code and BoltzTraP2 26.3.1", "known_error": "In our tests on 28 metals, its plasma frequencies missed the measured ones by 13% in the median and were mostly too high, most of all in the magnets Fe and FeSn, at 1.7 and 2.6 times the measured."}, "notes": ["BoltzTraP2 interpolated the bands from 701 irreducible k-points. The sums over the Fermi surface are at 300 K, without spin–orbit coupling. The plasma frequency is Drude's, unscreened. All electrons are taken to have one mean free path λ, which isn't calculated. Correlations that make electrons heavier are left out."], "structure": {"cell": {"a": 4.175, "b": 9.716, "c": 6.371}, "sites": [["Sc", "4a", 0, 0.0809, 0], ["Pt", "4a", 0, 0.2063, 0.4908], ["Ga", "4a", 0, 0.3872, 0.1982], ["Si", "4a", 0, 0.3634, 0.7956]], "relaxed_in": "r²SCAN", "starting_structure": "a calculated one from the Open Quantum Materials Database"}, "values": {"plasma_frequency_eV": 3.77, "rms_fermi_velocity_1e5_m_per_s": 5.8, "resistivity_times_mean_free_path_1e-16_ohm_m2": 22.6, "lowest_plasma_frequency_eV": 3.68, "highest_plasma_frequency_eV": 3.84, "resistivity_times_mean_free_path_along_best_axis_1e-16_ohm_m2": 21.6, "resistivity_times_mean_free_path_along_worst_axis_1e-16_ohm_m2": 24.3}, "ground_state": {"method": "r²SCAN", "program": "dft", "energy_above_hull_meV_per_atom": 56, "magnetic_order": "none"}, "notes_on_the_results": {"notes": ["The plasma frequency is 3.84 eV along b, 3.80 along c and 3.68 along a, with a root mean square of 3.77. On their own k-mesh, these sums have 0.26 states per eV and atom at the Fermi level.", "The resistivity times λ is 21.6 × 10⁻¹⁶ Ω m² along b, 22.0 along c and 24.3 along a, with a harmonic mean of 22.6."]}, "run_times": {"this_property": ["r²SCAN single point with band energies (8 atoms, 320 k-points, bands at 108 k-points): 34 s on 4 vCPUs (Intel Xeon).", "r²SCAN single point with band energies, 4 runs (8 atoms, 320 k-points): from 10 s to 34 s (both of those: bands at 320 k-points) on 16 vCPUs, summing to 88 s.", "BoltzTraP2, band interpolation and Boltzmann transport, 3 runs (8 atoms, 5 bands): from 7 s (108 irreducible k-points) to 11 s (701 irreducible k-points) on 4 vCPUs (AMD EPYC), summing to 29 s.", "Together these used 28 vCPU-minutes."]}}